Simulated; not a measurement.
{"formula": "NbI3", "space_group": "C2/c", "property": "dielectric response", "method": {"name": "r²SCAN+rVV10 finite displacements for the vibrations and the Born charges, by forces and Berry phases, and HSE06 perturbation theory for the electronic permittivity, at 0 K, in its magnetic order", "program": "dft", "known_error": "In our tests of this method on magnetic insulators in which HSE06 gave a value, most of them with a U, the electronic permittivity was typically 5% from the measured one (12 crystals, whose mean errors reached 10%), and the static one typically 7% (15, many measured at room temperature, whose mean errors reached 21%), but no tested crystal was made of layers or chains or had a moment on a 4d or 5d metal."}, "notes": ["Perturbation theory here doesn't take r²SCAN with spin, so the electronic permittivity is HSE06's, on the same structure.", "The indices and the reflectance, at normal incidence, hold well below the gap and above the vibrations, and the polarisability is by Clausius and Mossotti's relation. A single permittivity is a mean over directions, and the single index and the reflectance follow from the mean electronic permittivity. The principal indices are listed lowest first, and the birefringence is their spread.", "Tensors have x along a and y in the plane of a and b, and a Born tensor is that of the atom at its site's listed position, with a row for each direction of the field. An element's sites are numbered in the structure's order.", "The listed frequencies are harmonic, at Γ and transverse, with each degenerate set given once, and a negative one is imaginary. Stability away from Γ wasn't calculated.", "The values leave out spin–orbit coupling.", "The remaining notes are on the crystal's structure and ground state.", "Without a U, the gap in r²SCAN+rVV10 of a compound with moments on an open d shell can be several times too narrow.", "r²SCAN+rVV10 can choose the wrong magnetic order, or give one to a crystal that really has none."], "caution": "Some of these results are doubtful; see the notes after them.", "structure": {"cell": {"a": 12.505, "b": 7.192, "c": 6.467, "beta": 90.68}, "sites": [["Nb", "4a", 0, 0, 0], ["I", "4e", 0, 0.3251, 0.25], ["I", "8f", 0.1625, 0.162, 0.7477]], "relaxed_in": "r²SCAN+rVV10", "starting_structure": "a calculated one from the Materials Project"}, "values": {"static_permittivity": null, "electronic_permittivity": 6.29, "ionic_permittivity": null, "refractive_index": 2.51, "principal_refractive_indices": [2.231, 2.235, 2.982], "birefringence": 0.752, "reflectance_below_the_gap": 0.185, "electronic_polarisability_Å3_per_formula_unit": 22.1, "static_permittivity_tensor": null, "electronic_permittivity_tensor": [[4.98, 0, 0.17], [0, 4.99, 0], [0.17, 0, 8.89]], "born_charges_e": [{"site": "Nb", "mean": 2.84, "tensor": [[2.33, -0.45, 0.5], [-0.66, 2.41, 0.03], [0.7, 0.18, 3.78]]}, {"site": "I1", "mean": -0.98, "tensor": [[-0.19, 0, -0.03], [0, -1.39, 0], [-0.19, 0, -1.35]]}, {"site": "I2", "mean": -0.93, "tensor": [[-1.07, -0.55, -0.24], [-0.51, -0.51, -0.14], [-0.26, -0.05, -1.21]]}], "infrared_active_frequencies_cm-1": [-100, 63, 64, 64, 77, 78, 153, 154, 158, 162, 197, 197], "permittivity_that_each_adds": null, "other_optical_frequencies_cm-1": [41, 60, 61, 83, 96, 124, 125, 130, 145], "highest_polar_longitudinal_frequency_cm-1": 212}, "ground_state": {"method": "r²SCAN+rVV10", "program": "dft", "energy_above_hull_meV_per_atom": 39, "magnetic_order": "antiferromagnetic"}, "notes_on_the_results": {"notes": ["The static permittivity is too unsure to count as a result. A vibration at Γ is imaginary, at 100i cm⁻¹, so in r²SCAN+rVV10 the crystal would distort, unless zero-point motion or heat holds it. The ions' response holds only at a minimum. Moving the atoms along the vibration at 100i cm⁻¹ would lower the space group to C2. From the electrons and the real vibrations alone, the static permittivity would be 5.85 along b, and from 5.70 to 11.8 in the plane of a and c, with a mean of 7.77.", "The lowest optical vibration's kinetic energy is 77% Nb and 23% I, and the highest one's 69% Nb and 31% I.", "By site, the lowest vibration's kinetic energy is 77% Nb and 15% I2.", "Where the gap without exact exchange is narrow or closed, as it is here, HSE06's electronic permittivity can be far off.", "Whether it has a gap depends on its magnetic state, since it is a metal in at least one other that was tried.", "The structure's symmetry forbids piezoelectricity.", "For comparison, the crystal was relaxed again and calculated wholly in PBEsol, with a U of 3.5 eV on Nb, without dispersion forces. Its volume there is 6.1% larger. Its gap on the k-mesh is then 1.59 eV. That gives a mean electronic permittivity of 5.20 and a static one of 6.20, with the lowest vibration at 27 cm⁻¹. That relaxation, and any run in PBEsol with phonons or Berry phases, count in this record's times, but not in its values.", "The remaining notes are on the crystal's structure and ground state.", "The crystal's relaxation began in space group C2/m with 8 atoms in the primitive cell, and didn't keep that symmetry.", "Against the structure on which the magnetic orders were first compared, the lowest one's relaxation strains the crystal by up to 3.6%.", "The starting and relaxed structures are both distorted forms of one more symmetric crystal, but about different axes of it. The given structure, and any values by direction, are those of one domain of that distortion. A mixture of domains, or warmth, could average the distortion out."]}, "run_times": {"this_property": ["r²SCAN+rVV10 finite-difference Γ-point phonons with their ground state (16 atoms, 72 k-points, spin-polarised): 1.9 h on 16 vCPUs (AMD EPYC).", "r²SCAN+rVV10 single point with Berry-phase polarisation, 25 runs (16 atoms, 108 k-points, spin-polarised): 50 s to 5.8 min each on 16 vCPUs, summing to 61 min.", "HSE06 single point (16 atoms, 18 k-points, spin-polarised): 85 s on 16 vCPUs (AMD EPYC).", "HSE06 DFPT permittivity and Born charges with their ground state (16 atoms, 18 k-points, further k-points of its own for the field's response, spin-polarised): 34 min on 32 vCPUs (AMD EPYC).", "PBEsol+U single point, 4 runs (16 atoms, spin-polarised): from 11 s (8 k-points, light settings) to 24 s (16 k-points) on 4 vCPUs (AMD EPYC), summing to 72 s.", "PBEsol+U search for the lowest filling of the orbitals, 2 runs (16 atoms, 4 k-points, spin-polarised, light settings): 12 s to 3.1 min each on 4 vCPUs (AMD EPYC).", "PBEsol+U relaxation, 2 runs (16 atoms, spin-polarised): 30 s (16 k-points, 8 steps) and 35 s (64 k-points, 2 steps) on 16 vCPUs (AMD EPYC).", "PBEsol+U single point with band energies, 2 runs (16 atoms, 64 k-points, spin-polarised): 30 s (bands at 33 k-points) and 99 s (bands at 100 k-points) on 16 vCPUs (AMD EPYC).", "PBEsol+U DFPT Γ-point phonons, permittivity and Born charges with their ground state (16 atoms, 32 k-points, 192-point k-mesh for the field's response in a reduced basis, spin-polarised): 31 min on 32 vCPUs (Intel Xeon).", "Together these used 83 vCPU-hours."]}}